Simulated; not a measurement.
{"formula": "SrNiF5", "space_group": "P2_12_12_1", "property": "effective masses", "method": {"name": "r²SCAN+U without spin–orbit coupling or phonons, as the bare bands' conductivity masses, averaged over each edge's carriers at 300 K", "program": "The DFT code and BoltzTraP2 26.3.1"}, "notes": ["A carrier's mass is the harmonic mean over directions.", "The distance to the next band is the least at one k-point, among the states within 0.1 eV of the edge.", "A density-of-states mass is that of one band with both spins which would hold as many carriers.", "The moments are held in their order, which a real crystal may have lost at 300 K. Another order, even of nearly the same energy, can halve or double a heavy mass.", "These masses can depend strongly on the U, and with the same U two codes differed by a quarter in one of our tests. Real carriers in such a crystal may hop as small polarons, which are left out.", "Coordinates of k are in the reciprocal axes of the conventional cell.", "The remaining notes are on the crystal's structure and ground state.", "In our tests on five chlorides and bromides, the gap in r²SCAN with a U was up to 1.5 eV too narrow. We have tested no fluoride, whose gap may be several eV too narrow.", "r²SCAN+U can choose the wrong magnetic order, or give one to a crystal that really has none."], "caution": "Some of these results are doubtful; see the notes after them.", "structure": {"cell": {"a": 4.819, "b": 5.472, "c": 13.24}, "sites": [["Sr", "4a", 0.2572, 0.1391, 0.339], ["Ni", "4a", 0.1686, 0.8749, 0.5859], ["F", "4a", 0.0111, 0.1222, 0.5188], ["F", "4a", 0.1106, 0.3782, 0.8222], ["F", "4a", 0.0533, 0.1231, 0.9917], ["F", "4a", 0.1483, 0.8978, 0.1774], ["F", "4a", 0.1891, 0.3774, 0.1564]], "relaxed_in": "r²SCAN+U (U = 2.4 eV on Ni)", "starting_structure": "a guess, made by putting other elements into another crystal's structure, and relaxing or resizing it with learned potentials"}, "values": {"electron_mass_mₑ": 17, "electron_masses_by_direction_mₑ": {"along c": 8.8, "along a": 28, "along b": 37}, "electron_density_of_states_mass_mₑ": 13, "effective_density_of_conduction_states_at_300_K_per_cm3": 1.2e+21, "conduction_bottom_at": "near k = (0.21, 0.01, 0)", "distance_to_the_next_conduction_band_of_its_spin_eV": 0.0, "distance_to_the_conduction_bottom_of_the_other_spin_eV": 1.53, "hole_mass_mₑ": 3.9, "hole_masses_by_direction_mₑ": {"along c": 3.3, "along b": 3.8, "along a": 4.8}, "hole_density_of_states_mass_mₑ": 2.3, "effective_density_of_valence_states_at_300_K_per_cm3": 8.8e+19, "valence_top_at": "Γ", "distance_to_the_next_valence_band_of_its_spin_eV": 0.0, "distance_to_the_valence_top_of_the_other_spin_eV": 0.98}, "ground_state": {"method": "r²SCAN+U", "program": "dft", "energy_above_hull_meV_per_atom": 0, "magnetic_order": "ferromagnetic"}, "notes_on_the_results": {"notes": ["The conduction band comes within 0.02 eV of its bottom at Γ too.", "The gap of these bands, 1.24 eV, is well under HSE06's, 3.09, but HSE06 can overstate the gaps of such compounds, so either may be the nearer.", "The interpolation failed our checks on a uniform k-mesh of 168 points, so these masses are from one of 432, with any finer points near the band edges."], "on_the_method": {"known_error": "We have no test on magnets or on bands as narrow as its electrons' and holes', whose masses depend strongly on the functional and the U, and whose real carriers often hop as small polarons."}}, "run_times": {"this_property": ["r²SCAN+U single point with band energies, 19 runs (28 atoms, 128 k-points, spin-polarised): from 38 s (bands at 1 k-point) to 4.3 min (bands at 160 k-points) on 16 vCPUs, summing to 49 min.", "BoltzTraP2, band interpolation and Boltzmann transport (28 atoms, 8 bands, 226 irreducible k-points): 4 s on 4 vCPUs (AMD EPYC).", "BoltzTraP2, band interpolation and Boltzmann transport (28 atoms, 8 bands, 959 irreducible k-points): 44 s on 32 vCPUs (Intel Xeon).", "Together these used 14 vCPU-hours."]}}